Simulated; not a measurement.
{"formula": "Sr3CaIr2O9", "space_group": "P2_1/c", "property": "surface energy and work function", "of": {"face": "(1 0 0)", "termination": "half a plane of Ca, with O at 1.00 Å and Sr at 1.11 Å beneath it as cut"}, "method": {"name": "r²SCAN on a slab", "program": "dft", "known_error": "In our r²SCAN tests on four faces of Fe and Ni, work functions were 0.25 to 1.0 eV too low, and Fe's mean surface energy matched measurement; other magnets' are untested."}, "notes": ["The slab was started in the crystal's magnetic order, and no other was tried at the face.", "The surface stress is rough: in our test on one face of a metal, it went from 0.8 to 1.9 N/m with the mesh and the thickness.", "The moments are sizes, for each element's outermost atoms, however deep those lie. Each is within a sphere whose radius is about 0.4 of its atom's shortest bond, so a change in that bond at the face changes the value by that alone.", "The cut leaves half of one plane on each side, and a face that ends in a whole plane can have very different values.", "The slab is bare and stoichiometric. A learned potential (PET-OMat) chose its cut and starting positions, from which r²SCAN relaxed it. A reconstruction may have been missed, and no other thickness was tried.", "The values leave out spin–orbit coupling.", "The remaining notes are on the crystal's structure and ground state.", "Without a U, r²SCAN can turn an insulating oxide or halide with moments into a metal.", "The magnetic orders were compared without spin–orbit coupling, which is strong on Ir, and can change which is lowest.", "r²SCAN can give a metal moments that are too large, or that the real one lacks, and can choose the wrong order."], "caution": "The crystal's structure or ground state is in some doubt; see the notes after the results.", "structure": {"cell": {"a": 13.998, "b": 5.72, "c": 9.877, "beta": 89.95}, "sites": [["Sr", "4e", 0.0789, 0.034, 0.6686], ["Sr", "4e", 0.2521, 0.5342, 0.496], ["Sr", "4e", 0.4168, 0.0318, 0.3339], ["Ca", "2a", 0, 0, 0], ["Ca", "2b", 0.5, 0, 0], ["Ir", "4e", 0.1717, 0.5013, 0.8315], ["Ir", "4e", 0.3276, 0.0024, 0.665], ["O", "4e", 0.0712, 0.1971, 0.3986], ["O", "4e", 0.0947, 0.7308, 0.3744], ["O", "4e", 0.1147, 0.0125, 0.1559], ["O", "4e", 0.2255, 0.512, 0.0221], ["O", "4e", 0.2497, 0.2158, 0.7852], ["O", "4e", 0.2749, 0.7148, 0.7605], ["O", "4e", 0.3832, 0.2321, 0.0774], ["O", "4e", 0.4056, 0.6983, 0.0548], ["O", "4e", 0.4272, 0.0117, 0.799]], "relaxed_in": "r²SCAN", "starting_structure": "a measured one from the Crystallography Open Database", "slab": {"atoms": 60, "thickness_A": 14.0, "surface_cell": {"a": 5.72, "b": 9.88, "gamma": 90.0}}}, "values": {"surface_energy_J_per_m2": 1.33, "work_function_eV": 2.06, "tensile_surface_stress_averaged_over_directions_N_per_m": 0.9, "outer_atoms_move_out_from_slab_middle_A": {"Ca": -0.15}, "moment_within_spheres_of_topmost_atoms_μB": {"Ir": 0.78}, "their_moment_within_spheres_in_the_crystal_μB": {"Ir": 0.82}}, "ground_state": {"method": "r²SCAN", "program": "dft", "energy_above_hull_meV_per_atom": 6, "magnetic_order": "ferromagnetic", "kind_of_order_is_decided_in_this_method": false}, "notes_on_the_results": {"notes": ["The cut breaks 14.2 Sr–O (2.57 to 2.81 Å) and 10.6 Ca–O (2.23 to 2.24 Å) bonds per nm², besides 7.1 Sr–O (3.23 Å) contacts, for the two new faces together.", "Another cut of this face gives 1.39 J/m², as the mean of its two sides.", "Another cut of this face gives 1.29 J/m².", "The remaining notes are on the crystal's structure and ground state.", "The magnetic order is undecided, since the lowest states are too close to rank with confidence.", "By the formula's charges, its Ir has four 5d electrons, and in an octahedron spin–orbit coupling usually leaves such an ion with no moment (J = 0). So the real crystal may well have no moments on Ir, and no order of them. In our tests K₂OsBr₆ and Ba₂YIrO₆ kept their moments even with the coupling, though both are really non-magnetic (Warzanowski et al., doi:10.1103/PhysRevB.108.125120, 2023; and Hammerath et al., arXiv:1707.06027, 2017)."]}, "run_times": {"this_property": ["The learned potential PET-OMat, first guess at the structure, which DFT may not use (60 atoms): 13 s on 4 vCPUs (AMD EPYC).", "The learned potential PET-OMat, screening and relaxations of candidate slabs, 5 runs: from 11 s (at most 96 atoms) to 11 min (at most 164 atoms, 7 faces) on 16 vCPUs, summing to 17 min.", "r²SCAN relaxation in a fixed cell, 2 runs (120 atoms, 21 k-points, spin-polarised, cell with vacuum): 12 min (7 steps) and 48 min (14 steps) on 32 vCPUs.", "r²SCAN relaxation in a fixed cell, 5 runs (spin-polarised, cell with vacuum): from 3.0 min (60 atoms, 28 k-points, 6 steps) to 17 min (120 atoms, 21 k-points, 9 steps) on 16 vCPUs, summing to 47 min.", "r²SCAN single point, 2 runs (120 atoms, 40 k-points, spin-polarised, cell with vacuum): 18 to 20 min each on 32 vCPUs (Intel Xeon).", "r²SCAN single point, 8 runs (spin-polarised): from 3.4 min (60 atoms, 300 k-points) to 16 min (120 atoms, 40 k-points, cell with vacuum) on 16 vCPUs, summing to 60 min.", "Together these used 85 vCPU-hours.", "These runs were for 7 cuts of its faces together."]}}